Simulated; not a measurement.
{"formula": "RuOF", "space_group": "P4_2/m", "property": "magnetic ordering temperature, exchange couplings and magnons", "method": {"name": "r²SCAN fit to collinear orders' energies, with a classical Monte Carlo", "program": "The DFT code and UppASD 6.0.2", "known_error": "On insulators in our tests, it came within a quarter of the measured ordering temperature for 8 of 17, and was mostly too high."}, "notes": ["The Curie–Weiss temperature is much rougher than an ordering temperature, and can have the wrong sign where couplings compete.", "With the same couplings, quantum spins S would have mean-field and Curie–Weiss temperatures (S + 1)/S times as large as these classical ones.", "The remaining notes are on the crystal's structure and ground state.", "r²SCAN can choose the wrong magnetic order, or give one to a crystal that really has none."], "caution": "Some of these results are doubtful; see the notes after them.", "values": {"neel_temperature_K": null}, "structure": {"cell": {"a": 6.662, "c": 3.118}, "sites": [["Ru", "4j", 0.2281, 0.2352, 0], ["O", "4j", 0.244, 0.9524, 0], ["F", "4j", 0.247, 0.5524, 0]], "relaxed_in": "r²SCAN", "starting_structure": "a calculated one from the Alexandria database"}, "ground_state": {"method": "r²SCAN", "program": "dft", "energy_above_hull_meV_per_atom": 72, "magnetic_order": "antiferromagnetic"}, "notes_on_the_results": {"notes": ["The fit is too poor for any of the figures below to be given as a value. Such a misfit comes from couplings of more than two spins, from orbitals that are filled differently in different orders, or from longer couplings than could be fitted.", "The couplings are from the energies of collinear orders, with the relaxed crystal held. 38 runs were made, in cells of up to 24 atoms, of which 19 are left out, for moments that changed their sizes or directions. The k-meshes have 72 to 126 points.", "They are fitted to E = −Σ J e·e over pairs of unit vectors, so a positive J favours parallel spins. There are 7 couplings, out to 5.1 Å, which take in those of longer bonds. Of the couplings, 4 are too small to tell from none, and taken as none. The model lacks a coupling between spins two steps apart along a row of neighbours, at 6.2 Å, which no order in a merely doubled cell can show. The fit misses the energies by 2.2 meV per spin, where those energies span 22 meV per spin. The spins are Ru 0.7 μB, by the orders' net moments.", "The chief couplings in meV, each with the first atom's number of such neighbours and how their spins lie: Ru–Ru +2.5 (2 at 3.12 Å, parallel), −2.2 (4 at 3.46 Å, opposed), +11.2 (1 at 4.37 Å, parallel).", "All of one atom's couplings add up to: Ru +24.9 meV. In such a sum each counts as positive where it favours this order. In the model, parallel spins lie 8.8 meV per spin above this order, with the structure held.", "In the model this order is stable against every small turn, so no spiral, canting or other order lies lower.", "In a classical Monte Carlo (UppASD) it orders at 3.8 K, against 96 K in mean field. Its couplings of over a twentieth of the strongest join the spins only into chains. The Monte Carlo's figure then rests on what little holds the order together, and on the shape of the sample that was simulated, so it isn't given as a value. Whether and where the real crystal orders would also depend on quantum fluctuations and on the anisotropy, which is left out. The Curie–Weiss temperature is +29 K for these classical spins.", "Magnons, by UppASD's linear spin-wave theory without anisotropy: their band is 119 meV wide, and long waves travel at 11 km/s in the fastest direction. The long waves' speed in the slowest direction couldn't be settled.", "The remaining notes are on the crystal's structure and ground state.", "Without a U, the gap in r²SCAN of a compound with moments on an open d shell can be several times too narrow.", "The ground state leaves out spin–orbit coupling, which is strong on Ru, and can change or remove the moments, and with them the order and any gap."]}, "run_times": {"this_property": ["r²SCAN single point, 34 runs (24 atoms, spin-polarised): from 6 s (81 k-points) to 37 s (90 k-points) on 16 vCPUs (AMD EPYC), summing to 10 min.", "r²SCAN single point, 4 runs (12 atoms, 126 k-points, spin-polarised): 14 to 37 s each on 4 vCPUs (AMD EPYC), summing to 1.8 min.", "UppASD, classical Heisenberg Monte Carlo temperature scan with the model's ground state and spin waves (8 spins and 28 couplings per cell, supercells of some thousands of spins): 35 s on 16 vCPUs (AMD EPYC).", "Together these used 3.0 vCPU-hours."]}}